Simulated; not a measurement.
{"formula": "SrCa3Sn2", "space_group": "Pmc2_1", "property": "surface energy and band edges", "of": {"face": "(0 0 1)", "terminations": ["half a plane of Sr, with Ca at 1.07 Å beneath it as cut", "half a plane of Sr, with Ca at 0.36 Å beneath it as cut"]}, "method": {"name": "r²SCAN on a slab", "program": "dft"}, "notes": ["The cut leaves half of one plane on each side, and a face that ends in a whole plane can have very different values.", "The slab's two sides differ, so its energy and stress are their means, and any pair of numbers is in the order of the terminations.", "The slab is bare and stoichiometric. A learned potential (PET-OMat) chose its cut.", "The values leave out spin–orbit coupling."], "caution": "Some of these results are doubtful; see the notes after them.", "values": {"mean_surface_energy_J_per_m2": null, "ionisation_energy_eV": null, "electron_affinity_eV": null}, "structure": {"cell": {"a": 5.112, "b": 9.569, "c": 8.234}, "sites": [["Sr", "2a", 0, 0.0662, 0], ["Ca", "2a", 0, 0.3252, 0.3697], ["Ca", "2b", 0.5, 0.1828, 0.6722], ["Ca", "2b", 0.5, 0.4293, 0.0441], ["Sn", "2a", 0, 0.3606, 0.7614], ["Sn", "2b", 0.5, 0.144, 0.2793]], "relaxed_in": "r²SCAN", "starting_structure": "a calculated one from the Alexandria database", "slab": {"atoms": 72, "thickness_A": 24.7, "surface_cell": {"a": 9.57, "b": 10.22, "gamma": 90.0}}}, "ground_state": {"method": "r²SCAN", "program": "dft", "energy_above_hull_meV_per_atom": 6, "magnetic_order": "none"}, "notes_on_the_results": {"notes": ["As cut, the slab seems to have an electric field inside, from a polar cut or from charge that passes between its sides, and it wasn't relaxed. Another termination of this face needn't have one. Such a field tilts a slab's levels, and makes its energy depend on its thickness. So its figures are unreliable, and none is given as a value.", "The cut breaks 8.2 Ca–Sn (3.24 to 3.52 Å) and 5.1 Sr–Sn (3.43 to 3.73 Å) bonds per nm², besides 10.2 Ca–Ca (3.76 to 3.86 Å), 6.1 Sr–Ca (3.77 to 3.93 Å) and 2.0 Sr–Sr (4.31 Å) contacts, for the two new faces together.", "The remaining notes are on the crystal's structure and ground state.", "At its size, the gap in r²SCAN is typically 20 to 40% too narrow, by our tests, and can be under half the real one."], "on_the_method": {"known_error": "None applies, since it gives no value."}}, "run_times": {"this_property": ["The learned potential PET-OMat, first guess at the structure, which DFT may not use (12 atoms): 12 s on 4 vCPUs (Intel Xeon).", "The learned potential PET-OMat, screening and relaxations of candidate slabs, 3 runs (at most 128 atoms): from 35 s (1 face) to 3.9 min (13 faces) on 16 vCPUs (Intel Xeon), summing to 5.7 min.", "r²SCAN relaxation in a fixed cell, 11 runs (cell with vacuum): from 40 s (24 atoms, 15 k-points, 5 steps) to 1.8 min (36 atoms, 24 k-points, 4 steps) on 16 vCPUs (Intel Xeon), summing to 12 min.", "r²SCAN single point, 20 runs: from 19 s (24 atoms, 45 k-points) to 6.3 min (72 atoms, 36 k-points, cell with vacuum) on 16 vCPUs (Intel Xeon), summing to 30 min.", "r²SCAN single point, 8 runs: from 36 s (12 atoms, 90 k-points) to 79 s (24 atoms, 8 k-points, cell with vacuum) on 4 vCPUs (Intel Xeon), summing to 7.4 min.", "r²SCAN single point with band energies, 5 runs (36 atoms, cell with vacuum): from 95 s (18 k-points, bands at 18 k-points) to 2.2 min (55 k-points, bands at 18 k-points) on 16 vCPUs (Intel Xeon), summing to 9.2 min.", "r²SCAN single point with band energies (12 atoms, 54 k-points, bands at 1 k-point): 26 s on 4 vCPUs (Intel Xeon).", "HSE06 single point with band energies (12 atoms, 54 k-points, bands at 3 k-points): 35 s on 32 vCPUs (Intel Xeon).", "HSE06 single point, 5 runs (24 atoms, 8 k-points, cell with vacuum): 1.7 to 4.2 min each on 16 vCPUs (Intel Xeon), summing to 14 min.", "Together these used 20 vCPU-hours.", "These runs were for 6 cuts of its faces together."]}}